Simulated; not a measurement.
{"formula": "MnGeTe4", "space_group": "P2/m", "property": "magnetic moments under pressure", "method": {"name": "r²SCAN+rVV10, from cells of slightly less and more volume with the shape and atoms relaxed, at 0 K", "program": "dft", "known_error": "In our tests of r²SCAN on three strongly magnetic metals, the net moment's fall with pressure was within 12% of the measured one in two of them, but three times too small in YFe₂, and in 29 crystals whose d ln m/d ln V was 1 or more, another meta-GGA found no magnetic order in half, and typically differed by a factor of two in the rest."}, "notes": ["Its molecules, chains or layers are only weakly bound to one another, so the modulus, and any slope per GPa, is rough.", "The values leave out spin–orbit coupling.", "The remaining notes are on the crystal's structure and ground state.", "r²SCAN+rVV10 can give a metal moments that are too large, or that the real one lacks, and can choose the wrong order."], "structure": {"cell": {"a": 6.693, "b": 3.784, "c": 6.915, "beta": 110.08}, "sites": [["Mn", "1a", 0, 0, 0], ["Ge", "1f", 0, 0.5, 0.5], ["Te", "2m", 0.2554, 0, 0.7732], ["Te", "2n", 0.25, 0.5, 0.2438]], "relaxed_in": "r²SCAN+rVV10", "starting_structure": "a calculated one from the Alexandria database"}, "values": {"log_moment_slope_with_log_volume": 0.35, "hydrostatic_bulk_modulus_GPa": 30.2}, "ground_state": {"method": "r²SCAN+rVV10", "program": "dft", "energy_above_hull_meV_per_atom": 66, "magnetic_order": "ferromagnetic"}, "notes_on_the_results": {"notes": ["With 2% less and more volume (steps of 0.02 in ln V), and the shape and atoms relaxed, in the same magnetic order, the pressure changes by +0.66 and −0.55 GPa, which is a bulk modulus of 30.2 GPa. Each 1% of volume changes a by 0.67%, b by 0.09% and c by 0.13%, and the angles too.", "The integral of the spin density's size, which is 0.74 μB per atom, changes by −0.64% when squeezed and by +0.78% when stretched, so d ln m/d ln V is 0.35. The net moment changes by +0.011 and −0.018 μB per formula unit."]}, "run_times": {"this_property": ["r²SCAN+rVV10 relaxation in a fixed cell, 9 runs (6 atoms, 560 k-points, spin-polarised): from 18 s (1 step) to 44 s (4 steps) on 16 vCPUs (AMD EPYC), summing to 4.5 min."]}}